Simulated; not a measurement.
{"formula": "RhPd7Cu4", "space_group": "P-1", "property": "Bader charges", "method": {"name": "r²SCAN, with Bader's analysis of the density", "program": "our DFT code", "known_error": "In our tests on over 100 crystals, our DFT code's and VASP's mean charges of an element differed by 0.01 e in the median, and by about 0.3 e at most, in perchlorates, where our DFT code's match a calculation with all the electrons."}, "notes": ["Sites are numbered by element in the order of the structure's list, and are given only where an element's atoms differ by 0.05 e or more.", "A Bader charge is not an oxidation state: in a salt it's usually smaller, and in an alloy it also counts how the atoms share the space.", "Our own script averages the atoms' charges, and gives any maximum of the density on a bond between two like atoms of a non-metal or metalloid to those atoms.", "Electrons between the atoms, as in an electride, count as an atom's unless the density has a maximum there.", "The remaining notes are on the crystal's structure and ground state.", "r²SCAN can give a metal moments that are too large, or that the real one lacks, and can choose the wrong order."], "caution": "The crystal's structure or ground state is in some doubt; see the notes after the results.", "structure": {"cell": {"a": 4.698, "b": 5.357, "c": 7.085, "alpha": 78.8, "beta": 71.67, "gamma": 89.78}, "sites": [["Rh", "1a", 0, 0, 0], ["Pd", "1c", 0, 0.5, 0], ["Pd", "2i", 0.1695, 0.9171, 0.3399], ["Pd", "2i", 0.3284, 0.3354, 0.6596], ["Pd", "2i", 0.4982, 0.7503, 0.9978], ["Cu", "2i", 0.1662, 0.4161, 0.3343], ["Cu", "2i", 0.3335, 0.8325, 0.6666]], "relaxed_in": "r²SCAN", "starting_structure": "a calculated one from the Alexandria database"}, "values": {"mean_charges_e": {"Rh": 0.03, "Pd": -0.15, "Cu": 0.26}, "charges_of_unlike_sites_e": {"Pd1": -0.14, "Pd2": -0.17, "Pd3": -0.18, "Pd4": -0.11}, "mean_basin_volumes_Å3": {"Rh": 14.7, "Pd": 15.1, "Cu": 11.3}}, "ground_state": {"method": "r²SCAN", "program": "our DFT code", "energy_above_hull_meV_per_atom": 55, "magnetic_order": "ferromagnetic"}, "notes_on_the_results": {"notes": ["The remaining notes are on the crystal's structure and ground state.", "The ground state leaves out spin–orbit coupling, which is strong on Rh, and can change or remove the moments, and with them the order and any gap."]}, "run_times": {"this_property": ["Our DFT code, r²SCAN single point with Bader charges (12 atoms, 624 k-points, spin-polarised): 3.5 min on 16 vCPUs (Intel Xeon)."]}}